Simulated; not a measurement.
{"formula": "Co3CrS4", "space_group": "P-43m", "property": "magnetic ordering temperature, exchange couplings and magnons", "method": {"name": "r²SCAN linear response, with a classical Monte Carlo", "program": "The DFT code and UppASD 6.0.2"}, "notes": ["The spins are turned slightly, with all the electrons free to relax, and the energy is mapped on E = −Σ J e·e over pairs of unit vectors, so a positive J favours parallel spins.", "The response is on a k-mesh of 432 points, with 172 empty bands and a smearing of 0.1 eV.", "The model leaves out anisotropy, which can hold a collinear order against a small gain.", "The Curie–Weiss temperature is much rougher than an ordering temperature, and can have the wrong sign where couplings compete.", "A coupling's neighbours are the number of such pairs that an atom of its first site has, on average.", "The remaining notes are on the crystal's structure and ground state.", "r²SCAN can give a metal moments that are too large, or that the real one lacks, and can choose the wrong order.", "r²SCAN puts the magnetic metals Cr, Fe and Co too low in energy beside many of their compounds, so this crystal's energy above the hull may be too high."], "caution": "Some of these results are doubtful; see the notes after them.", "structure": {"cell": {"a": 5.26}, "sites": [["Co", "3c", 0, 0.5, 0.5], ["Cr", "1b", 0.5, 0.5, 0.5], ["S", "4e", 0.2561, 0.2561, 0.2561]], "relaxed_in": "r²SCAN", "starting_structure": "a calculated one from the Alexandria database"}, "values": {"neel_temperature_K": null, "mean_field_temperature_K": null, "curie_weiss_temperature_K": -1070, "model_keeps_the_order": false, "magnon_bandwidth_meV": null, "mean_spins_with_what_they_induce_μB": {"Co": 2.17, "Cr": 1.93}, "chief_couplings": [{"pair": "Co–Cr", "distance_Å": 2.63, "neighbours": 1.67, "spins": "opposed", "J_meV": -127.6}, {"pair": "Co–Cr", "distance_Å": 2.63, "neighbours": 0.333, "spins": "parallel", "J_meV": 19.5}, {"pair": "Co–Cr", "distance_Å": 5.88, "neighbours": 8, "spins": "half opposed", "J_meV": {"from": -0.8, "to": 3.8}}, {"pair": "Co–Co", "distance_Å": 3.72, "neighbours": 8, "spins": "33% opposed", "J_meV": {"from": -9.6, "to": 8.8}}, {"pair": "Co–Co", "distance_Å": 5.26, "neighbours": 6, "spins": "33% opposed", "J_meV": {"from": -5.1, "to": 1.6}}, {"pair": "Cr–Cr", "distance_Å": 5.26, "neighbours": 4, "spins": "parallel", "J_meV": -12.0}, {"pair": "Cr–Cr", "distance_Å": 5.26, "neighbours": 2, "spins": "opposed", "J_meV": -3.6}]}, "ground_state": {"method": "r²SCAN", "program": "dft", "energy_above_hull_meV_per_atom": 139, "magnetic_order": "antiferromagnetic"}, "notes_on_the_results": {"notes": ["In this calculation it is a metal. The moment on S (0.12 μB) counts as induced, and not as a spin.", "All of one atom's couplings add up to: Co +267, Cr +595 meV. In such a sum each counts as positive where it favours this order. The model fades them out between 7 and 14 Å, and each sum is of the faded ones, though the chief couplings are given whole. Pairs that the crystal's symmetry relates have different couplings in this order, which no Heisenberg model on a rigid lattice would give. One cause may be that the order strains the cell, so that the pairs' lengths differ from those listed by up to 0.09 Å. The couplings are therefore averaged for all but the magnons, and then add up to: Co +138, Cr +398 meV. In the model, parallel spins lie 250 meV per spin above this order, with the structure held.", "Cooled in UppASD, the model ends in another collinear order, 39 meV per spin below this order. That gain is 27.5% of the cooled state's energy. In that state the Co–Cr pairs at 2.63 Å that are parallel in this order have a mean cosine of −1.00, and the Co–Cr pairs at 5.88 Å that are parallel in this order have a mean cosine of −1.00.", "In a classical Monte Carlo (UppASD) the cooled state orders at 514 K, against 1210 K in mean field. Since that state isn't the collinear order that was calculated, neither of its temperatures is given as a value. Couplings from small turns may not hold so far from the calculated order, so they suggest only that turning some spins would lower it.", "The remaining notes are on the crystal's structure and ground state.", "In its magnetic order, a distortion strains the crystal by up to 1.5% and shifts atoms by up to 0.03 Å, which is averaged out in the structure that is given.", "The ground state's bands, in r²SCAN, touch or overlap only slightly, and that functional can close a real gap."]}, "run_times": {"this_property": ["r²SCAN single point (16 atoms, 48 k-points, spin-polarised, light settings): 14 s on 4 vCPUs (AMD EPYC).", "r²SCAN single point with exchange couplings (16 atoms, 432 k-points, spin-polarised): 88 min on 32 vCPUs (AMD EPYC).", "UppASD, classical Heisenberg Monte Carlo temperature scan with the model's ground state and spin waves (8 spins and 1,236 couplings per cell, supercells of some thousands of spins): 54 s on 16 vCPUs (AMD EPYC).", "Together these used 47 vCPU-hours."]}}